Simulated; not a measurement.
{"formula": "GaVO3", "space_group": "P6_3/mmc", "property": "infrared spectrum", "method": {"name": "r²SCAN+U (U = 1 eV on V), from the harmonic vibrations at Γ and the Born charges, with those charges from Berry phases, and with the electronic permittivity in HSE06", "program": "dft", "known_error": "In our tests of r²SCAN on 200 measured infrared and Raman lines of 41 crystals, half of the frequencies were within 1.6% and nine in ten within 7%, soft ones worst, but no intensity was compared with a measurement; none of those tests was on a magnet."}, "notes": ["In our tests HSE06's electronic permittivity was 5% below the measured one in MnO, and 7 to 25% below PBEsol+U's in four oxides.", "By symmetry, the optical modes are A1g + E1g + 3E2g, seen in Raman spectra alone; 3A2u + 3E1u, seen in infrared spectra alone; and 3B1g + 2B2u + 2E2u, seen in neither.", "Only a few kinds of bond are examined in naming a mode's motion, so it may also stretch others.", "The lines are at their harmonic, transverse frequencies. Stability away from Γ wasn't calculated. Intensities are areas, averaged over directions and for a mole of the formula as it's written. A relative one has the largest as 100, and is null where symmetry forbids the line. Brackets give the direction of the field that is absorbed. Only the main shares of the kinetic energy are given.", "The remaining notes are on the crystal's structure and ground state.", "In our tests on oxides, the gap in r²SCAN with a U missed measured ones by 0.5 eV on average, and was about as often too wide as too narrow.", "r²SCAN+U can choose the wrong magnetic order, or give one to a crystal that really has none."], "caution": "The crystal's structure or ground state is in some doubt; see the notes after the results.", "values": {"infrared_active_lines": 6, "strongest_line_cm-1": 427, "its_intensity_km_per_mol": 2027, "total_intensity_km_per_mol": 3902, "highest_polar_longitudinal_frequency_cm-1": 761, "lines": [{"frequency_cm-1": 96, "symmetry": "A2u (∥ c)", "relative_intensity": 41, "raman_active": false, "kinetic_energy": "O 71%, V 27%"}, {"frequency_cm-1": 109, "symmetry": "E2g", "relative_intensity": null, "raman_active": true, "kinetic_energy": "Ga 82%, O 18%"}, {"frequency_cm-1": 122, "symmetry": "E2u", "relative_intensity": null, "raman_active": false, "kinetic_energy": "V 72%, O 28%"}, {"frequency_cm-1": 164, "symmetry": "E1u (⊥ c)", "relative_intensity": 0, "raman_active": false, "kinetic_energy": "Ga 42%, V 42%, O 16%"}, {"frequency_cm-1": 173, "symmetry": "B1g", "relative_intensity": null, "raman_active": false, "kinetic_energy": "Ga 70%, O 30%"}, {"frequency_cm-1": 205, "symmetry": "B2u", "relative_intensity": null, "raman_active": false, "kinetic_energy": "V 84%, O 16%"}, {"frequency_cm-1": 308, "symmetry": "A2u (∥ c)", "relative_intensity": 9, "raman_active": false, "kinetic_energy": "Ga 57%, V 33%", "motion": "stretches Ga–O"}, {"frequency_cm-1": 404, "symmetry": "E2g", "relative_intensity": null, "raman_active": true, "kinetic_energy": "O 97%"}, {"frequency_cm-1": 405, "symmetry": "E1g", "relative_intensity": null, "raman_active": true, "kinetic_energy": "O 100%"}, {"frequency_cm-1": 427, "symmetry": "E2u", "relative_intensity": null, "raman_active": false, "kinetic_energy": "O 72%, V 28%"}, {"frequency_cm-1": 427, "symmetry": "B1g", "relative_intensity": null, "raman_active": false, "kinetic_energy": "O 78%, Ga 22%"}, {"frequency_cm-1": 427, "symmetry": "E1u (⊥ c)", "relative_intensity": 100, "raman_active": false, "kinetic_energy": "O 70%, V 28%"}, {"frequency_cm-1": 560, "symmetry": "A2u (∥ c)", "relative_intensity": 14, "raman_active": false, "kinetic_energy": "O 90%", "motion": "stretches Ga–O"}, {"frequency_cm-1": 651, "symmetry": "B2u", "relative_intensity": null, "raman_active": false, "kinetic_energy": "O 84%, V 16%", "motion": "stretches Ga–O"}, {"frequency_cm-1": 652, "symmetry": "E1u (⊥ c)", "relative_intensity": 29, "raman_active": false, "kinetic_energy": "O 86%", "motion": "stretches Ga–O"}, {"frequency_cm-1": 652, "symmetry": "E2g", "relative_intensity": null, "raman_active": true, "kinetic_energy": "O 86%", "motion": "stretches Ga–O"}, {"frequency_cm-1": 653, "symmetry": "A1g", "relative_intensity": null, "raman_active": true, "kinetic_energy": "O 100%", "motion": "stretches Ga–O"}, {"frequency_cm-1": 678, "symmetry": "B1g", "relative_intensity": null, "raman_active": false, "kinetic_energy": "O 92%", "motion": "stretches Ga–O"}]}, "structure": {"cell": {"a": 3.212, "c": 11.615}, "sites": [["Ga", "2c", "1/3", "2/3", 0.25], ["V", "2a", 0, 0, 0], ["O", "2b", 0, 0, 0.25], ["O", "4f", "1/3", "2/3", 0.0805]], "relaxed_in": "r²SCAN+U (U = 1 eV on V)", "starting_structure": "a calculated one from the Alexandria database"}, "ground_state": {"method": "r²SCAN+U", "program": "dft", "energy_above_hull_meV_per_atom": 63, "magnetic_order": "ferromagnetic", "kind_of_order_is_decided_in_this_method": false}, "notes_on_the_results": {"notes": ["The Born charges, as means over directions and each element's atoms, are 3.15 for Ga, 3.55 for V and −2.23 for O.", "The remaining notes are on the crystal's structure and ground state.", "The crystal lies 63 meV per atom above another structure of this formula, one from our own calculations in space group C2/c.", "The magnetic order is undecided, since the lowest states are too close to rank with confidence.", "The gap depends on the order: in r²SCAN+U and on the same k-points, another state, with opposed spins and no net moment, has a gap that is 0.09 eV wider."]}, "run_times": {"this_property": ["r²SCAN+U finite-difference Γ-point phonons with their ground state, 2 runs (10 atoms, spin-polarised): 2.1 min (300 k-points) and 5.9 min (1,125 k-points) on 16 vCPUs (AMD EPYC).", "r²SCAN+U single point with Berry-phase polarisation, 3 runs (10 atoms, 576 k-points, spin-polarised): 62 to 98 s each on 4 vCPUs (AMD EPYC), summing to 4.3 min.", "r²SCAN+U single point with Berry-phase polarisation, 5 runs (10 atoms, 576 k-points, spin-polarised): 66 to 93 s each on 16 vCPUs (AMD EPYC), summing to 6.4 min.", "HSE06 single point (10 atoms, 98 k-points, spin-polarised): 57 s on 16 vCPUs (AMD EPYC).", "HSE06 DFPT permittivity and Born charges with their ground state (10 atoms, 98 k-points, spin-polarised): 5.2 min on 32 vCPUs (AMD EPYC).", "Together these used 7.1 vCPU-hours."]}}